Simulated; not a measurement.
{"material": "amorphous SiO₂/largely crystalline HfO₂ with an oxide layer of 75% Ac and 25% Mg", "family": "dipole layers between amorphous silica and largely crystalline hafnia", "design": {"dopant": "Mg", "codopant": "Ac", "share": 75}, "added_cations_1e14_per_cm2": {"Ac": 5.44, "Mg": 1.81}, "method": "Learned potentials made this structure. NEP89 quenched the two films, and PET-MAD relaxed them, and then, with every mass set to 25 u, melted the middle of the stack at 5000 K, held it at 3200 K for 4.5 ps, cooled it to 1400 K in 9 ps and then to 100 K, and relaxed it. r²SCAN at 500 eV (PAW, Γ point, dipole correction) then relaxed it for up to 12 steps, towards 0.12 eV/Å. Atoms tagged 0 stayed where the potentials put them, and those tagged 2 moved as one body. The undoped stacks' and crystalline oxides' values were calculated beforehand in the DFT code, with the same PAW files. A threshold shift is the vacuum step of a blank, which is the same stack with a layer of HfO₂, less this stack's.", "check_against_measurements": "This method missed its check: for six elements, differences between mean shifts were 0.32 V off, where 0.25 was allowed and predicting no change gives 0.44. That supports a large change's direction, and not its size. The other quantities are unchecked. No measured shift was compared for Ac.", "limits": "There is no silicon channel, gate metal or fixed charge, and the layer was put at the interface by hand. The potentials have no explicit long-range electrostatics. PET-MAD's energies favour large dipoles more than r²SCAN's do, so it probably exaggerates differences between layers. The slab's free faces can set its gap. The melt's height is fixed by an assumed volume for each oxide, which the added thickness mostly repeats.", "note": "This is one small glass. Its step scatters from glass to glass by 0.6 to 1.2 V, depending on the layer, so only the mean of many is a prediction. A state's shares are as the DFT code divides it among the atoms, and another division would give other shares.", "zero_of_the_shifts": "The blank only adds HfO₂ to HfO₂, which should shift nothing, yet its vacuum step lies 0.26 ± 0.05 V from that of the stack with no layer, for an unknown cause. So the zero of these shifts is unsure by about that much, and those from the blank were mostly more negative than the measured ones.", "threshold_shift_of_all_cells_V": {"mean": -0.437, "standard_error": 0.076, "cells": 127, "mean_from_the_stack_with_no_layer": -0.168}, "r2SCAN": {"vacuum_step_hafnia_less_silica_eV": -0.929, "slab_gap_eV": 4.384, "highest_filled_state_shares": {"Si": 0.0, "O": 0.95, "Hf": 0.02, "Ac": 0.02, "Mg": 0.0}, "lowest_empty_state_shares": {"Si": 0.0, "O": 0.39, "Hf": 0.61, "Ac": 0.0, "Mg": 0.0}, "threshold_shift_V": -0.579, "largest_force_left_eV_per_angstrom": 0.044, "dopants": {"Ac": {"effective_coordination_number": 5.72, "oxygen_bond_angstrom": 2.544, "share_of_its_oxygens_on_Si": 0.3, "share_of_its_oxygens_on_Hf": 0.77}, "Mg": {"effective_coordination_number": 4.22, "oxygen_bond_angstrom": 2.011, "share_of_its_oxygens_on_Si": 0.56, "share_of_its_oxygens_on_Hf": 0.56}}, "Si_O_Si_bridges": 43, "oxygens_on_one_Si": 10, "O_O_bonds": 0}, "structure_from_the_learned_potentials": {"cell_angstrom": [10.5, 10.5, 29.0], "elements": "Si O O O O O O Si O Si O O Si O Si Si O O O O O O O Si O Si Si Si O Si O O Si O Si O O O Si Si O O O O O O Si Si O O O O O O Si Si O O O O O Si Si O O O O Si O Si O Si O Hf Hf O Hf Hf Hf O O Hf Hf O O Hf Hf O Hf O O O O O O O Hf O Hf Hf O O O Hf O O O O O O Hf O O Hf O O O Hf O O O Hf O O O Hf O Hf O O O O O O O Hf Hf O Hf Hf O O O O O O O Ac Ac O O O O O Ac Mg Mg Ac Ac O Ac O O", "tags": "0001010101010001011001101010100111000001011010011110001100101100101111101222212122212212112121222111122122112211111112222221122111212121122121111111111111111111111", "positions_angstrom": [[4.192, 7.309, 6.142], [10.113, 2.678, 6.818], [5.676, 0.878, 5.02], [5.593, 3.44, 12.008], [7.445, 2.252, 6.525], [2.192, 4.722, 17.874], [2.158, 2.069, 6.296], [7.69, 8.205, 13.178], [2.629, 6.923, 5.914], [2.306, 3.267, 14.033], [1.363, 6.406, 8.242], [1.352, 4.144, 12.962], [7.486, 5.762, 8.476], [6.693, 7.176, 8.363], [5.198, 10.013, 5.839], [8.815, 0.23, 9.567], [8.448, 8.192, 6.275], [7.672, 5.386, 10.035], [8.135, 7.327, 11.832], [10.499, 6.681, 5.874], [5.989, 3.708, 5.152], [3.648, 2.647, 10.464], [4.151, 6.052, 9.455], [3.377, 1.341, 7.092], [2.417, 7.726, 10.325], [1.363, 6.176, 6.614], [1.067, 0.192, 11.04], [5.959, 2.256, 5.902], [6.829, 9.585, 12.73], [1.162, 3.162, 6.978], [6.44, 9.789, 6.86], [0.029, 4.605, 15.747], [2.477, 6.312, 9.539], [10.315, 10.306, 10.053], [8.837, 1.728, 7.122], [5.156, 6.067, 5.782], [8.263, 9.516, 8.678], [6.666, 4.734, 7.522], [5.213, 7.354, 8.98], [0.878, 5.417, 11.957], [4.788, 8.552, 5.235], [5.235, 0.901, 11.994], [4.793, 5.646, 13.064], [4.737, 2.256, 7.002], [7.798, 0.463, 10.788], [1.644, 3.34, 8.533], [6.424, 5.077, 5.928], [6.892, 0.592, 12.088], [0.529, 0.059, 12.557], [3.436, 2.451, 13.146], [1.337, 2.132, 14.672], [8.926, 6.031, 7.792], [8.643, 1.626, 8.73], [3.774, 10.405, 6.508], [4.421, 2.378, 11.852], [8.311, 5.738, 11.496], [4.245, 7.67, 7.739], [7.83, 5.786, 5.427], [4.926, 8.514, 10.119], [1.404, 4.589, 6.291], [9.797, 5.04, 11.584], [3.513, 8.707, 11.004], [8.938, 6.659, 6.282], [8.978, 0.225, 6.51], [2.576, 10.085, 10.919], [2.813, 1.052, 8.589], [1.803, 5.265, 10.618], [2.338, 2.272, 9.569], [1.238, 1.8, 10.688], [5.966, 4.575, 13.114], [7.489, 4.982, 12.662], [8.029, 9.513, 7.068], [3.959, 9.03, 15.121], [9.49, 1.622, 23.554], [4.242, 9.455, 22.453], [0.744, 8.016, 23.977], [5.991, 1.62, 23.554], [4.342, 7.158, 14.319], [9.49, 6.871, 23.553], [8.878, 1.245, 17.937], [2.492, 8.339, 22.16], [7.74, 9.458, 22.456], [2.492, 6.868, 23.55], [5.609, 2.367, 19.19], [0.738, 5.576, 23.919], [0.741, 4.205, 22.451], [9.547, 5.286, 19.822], [7.736, 5.578, 23.926], [2.314, 5.605, 19.737], [0.558, 1.587, 19.525], [7.742, 2.77, 23.98], [0.459, 6.729, 19.677], [5.992, 3.091, 22.165], [8.968, 1.279, 15.245], [7.742, 8.019, 23.98], [4.241, 8.016, 23.979], [7.74, 4.208, 22.454], [2.125, 9.836, 18.044], [0.866, 8.325, 18.517], [6.036, 0.62, 19.941], [9.53, 9.275, 18.483], [2.491, 3.088, 22.159], [4.239, 2.767, 23.978], [7.636, 0.232, 16.449], [7.736, 0.329, 23.929], [9.479, 0.369, 21.969], [6.356, 4.696, 18.007], [8.283, 6.566, 18.802], [0.744, 2.767, 23.978], [2.487, 0.364, 21.968], [6.053, 5.64, 19.76], [0.796, 9.626, 20.316], [7.676, 9.61, 20.356], [7.601, 2.902, 18.578], [6.377, 10.217, 18.156], [5.841, 7.489, 19.103], [5.02, 6.624, 16.143], [0.742, 9.455, 22.452], [9.49, 8.343, 22.165], [5.986, 0.368, 21.968], [0.738, 0.326, 23.921], [4.241, 4.206, 22.452], [2.488, 5.614, 21.967], [0.688, 7.473, 16.665], [6.852, 2.292, 16.782], [5.992, 6.868, 23.553], [5.985, 5.617, 21.967], [7.65, 8.444, 18.684], [4.227, 4.853, 20.091], [4.212, 10.154, 20.129], [4.242, 0.325, 23.924], [2.754, 7.31, 18.777], [5.992, 8.341, 22.165], [0.792, 4.329, 20.348], [9.479, 5.618, 21.968], [9.495, 0.409, 19.813], [2.334, 0.548, 19.667], [9.491, 3.092, 22.165], [2.491, 1.619, 23.551], [1.551, 5.66, 16.178], [4.241, 5.574, 23.923], [7.872, 1.667, 20.178], [6.573, 7.446, 14.075], [2.443, 6.736, 14.73], [9.324, 3.979, 18.302], [9.005, 8.541, 14.019], [7.542, 1.745, 12.971], [7.336, 6.132, 16.1], [4.425, 3.279, 17.234], [2.876, 1.865, 18.256], [6.228, 4.047, 14.637], [0.819, 6.846, 12.629], [7.665, 4.44, 20.33], [7.573, 8.582, 16.671], [4.301, 8.72, 17.489], [6.939, 2.254, 14.786], [4.991, 10.006, 13.809], [9.926, 2.144, 13.263], [0.448, 2.492, 17.171], [6.168, 0.443, 15.128], [0.859, 8.562, 14.15], [2.905, 4.098, 15.272], [3.916, 8.562, 12.57]]}, "structure_after_r2SCAN": {"cell_angstrom": [10.5, 10.5, 29.0], "elements": "Si O O O O O O Si O Si O O Si O Si Si O O O O O O O Si O Si Si Si O Si O O Si O Si O O O Si Si O O O O O O Si Si O O O O O O Si Si O O O O O Si Si O O O O Si O Si O Si O Hf Hf O Hf Hf Hf O O Hf Hf O O Hf Hf O Hf O O O O O O O Hf O Hf Hf O O O Hf O O O O O O Hf O O Hf O O O Hf O O O Hf O O O Hf O Hf O O O O O O O Hf Hf O Hf Hf O O O O O O O Ac Ac O O O O O Ac Mg Mg Ac Ac O Ac O O", "tags": "0001010101010001011001101010100111000001011010011110001100101100101111101222212122212212112121222111122122112211111112222221122111212121122121111111111111111111111", "positions_angstrom": [[4.192, 7.309, 6.142], [10.113, 2.678, 6.818], [5.676, 0.878, 5.02], [5.614, 3.498, 11.894], [7.445, 2.252, 6.525], [2.062, 4.828, 17.727], [2.158, 2.069, 6.296], [7.654, 8.223, 13.088], [2.629, 6.923, 5.914], [2.278, 3.256, 13.912], [1.363, 6.406, 8.242], [1.346, 4.159, 12.858], [7.486, 5.762, 8.476], [6.693, 7.176, 8.363], [5.198, 10.013, 5.839], [8.872, 0.221, 9.548], [8.448, 8.192, 6.275], [7.656, 5.354, 10.017], [8.102, 7.355, 11.732], [10.499, 6.681, 5.874], [5.989, 3.708, 5.152], [3.662, 2.699, 10.394], [4.169, 6.06, 9.45], [3.377, 1.341, 7.092], [2.43, 7.77, 10.247], [1.363, 6.176, 6.614], [1.069, 0.2, 10.983], [5.959, 2.256, 5.902], [6.824, 9.613, 12.631], [1.162, 3.162, 6.978], [6.44, 9.789, 6.86], [-0.108, 4.646, 15.53], [2.492, 6.329, 9.527], [10.403, 10.302, 9.895], [8.837, 1.728, 7.122], [5.156, 6.067, 5.782], [8.263, 9.516, 8.678], [6.666, 4.734, 7.522], [5.213, 7.354, 8.98], [0.866, 5.448, 11.9], [4.788, 8.552, 5.235], [5.258, 0.938, 11.832], [4.747, 5.689, 12.918], [4.737, 2.256, 7.002], [7.974, 0.49, 10.843], [1.644, 3.34, 8.533], [6.424, 5.077, 5.928], [6.901, 0.629, 12.028], [0.448, 0.075, 12.451], [3.474, 2.491, 13.064], [1.299, 2.107, 14.492], [8.926, 6.031, 7.792], [8.643, 1.626, 8.73], [3.774, 10.405, 6.508], [4.456, 2.418, 11.769], [8.302, 5.761, 11.466], [4.245, 7.67, 7.739], [7.83, 5.786, 5.427], [4.938, 8.55, 10.07], [1.404, 4.589, 6.291], [9.782, 5.049, 11.534], [3.518, 8.744, 10.946], [8.938, 6.659, 6.282], [8.978, 0.225, 6.51], [2.587, 10.121, 10.875], [2.813, 1.052, 8.589], [1.809, 5.283, 10.574], [2.342, 2.282, 9.562], [1.236, 1.817, 10.663], [5.924, 4.628, 13.025], [7.483, 5.037, 12.656], [8.029, 9.513, 7.068], [3.874, 9.033, 15.002], [9.42, 1.73, 23.401], [4.173, 9.563, 22.3], [0.674, 8.124, 23.824], [5.921, 1.728, 23.402], [4.297, 7.153, 14.25], [9.42, 6.979, 23.4], [8.83, 1.336, 17.812], [2.422, 8.446, 22.008], [7.67, 9.566, 22.303], [2.422, 6.976, 23.397], [5.55, 2.466, 19.069], [0.668, 5.683, 23.767], [0.672, 4.312, 22.298], [9.483, 5.352, 19.661], [7.666, 5.686, 23.774], [2.235, 5.704, 19.577], [0.491, 1.665, 19.414], [7.672, 2.878, 23.827], [0.381, 6.81, 19.53], [5.922, 3.198, 22.012], [8.91, 1.348, 15.141], [7.673, 8.127, 23.828], [4.171, 8.124, 23.826], [7.67, 4.316, 22.301], [2.026, 9.929, 17.873], [0.795, 8.399, 18.366], [5.966, 0.718, 19.789], [9.462, 9.365, 18.314], [2.422, 3.196, 22.006], [4.169, 2.875, 23.826], [7.592, 0.298, 16.322], [7.667, 0.436, 23.776], [9.41, 0.477, 21.816], [6.358, 4.784, 17.866], [8.212, 6.651, 18.695], [0.674, 2.874, 23.825], [2.417, 0.472, 21.815], [6.016, 5.731, 19.603], [0.724, 9.697, 20.168], [7.627, 9.697, 20.223], [7.544, 2.98, 18.43], [6.333, 10.292, 18.037], [5.786, 7.585, 19.016], [4.978, 6.625, 16.045], [0.672, 9.562, 22.299], [9.42, 8.45, 22.012], [5.917, 0.475, 21.816], [0.668, 0.433, 23.769], [4.171, 4.313, 22.299], [2.418, 5.722, 21.814], [0.595, 7.507, 16.531], [6.754, 2.316, 16.675], [5.922, 6.976, 23.4], [5.916, 5.725, 21.814], [7.591, 8.523, 18.556], [4.166, 4.963, 19.887], [4.141, 10.253, 19.986], [4.172, 0.433, 23.771], [2.677, 7.419, 18.662], [5.922, 8.449, 22.012], [0.726, 4.422, 20.21], [9.409, 5.726, 21.815], [9.428, 0.496, 19.66], [2.262, 0.634, 19.494], [9.421, 3.2, 22.012], [2.422, 1.727, 23.399], [1.418, 5.69, 16.005], [4.171, 5.682, 23.77], [7.805, 1.75, 20.038], [6.495, 7.489, 13.95], [2.388, 6.728, 14.611], [9.255, 4.075, 18.129], [8.955, 8.48, 13.97], [7.464, 1.82, 12.908], [7.4, 6.188, 15.939], [4.347, 3.492, 17.149], [2.795, 1.956, 18.106], [6.133, 4.096, 14.55], [0.797, 6.894, 12.514], [7.613, 4.513, 20.198], [7.469, 8.634, 16.558], [4.273, 8.813, 17.377], [6.827, 2.295, 14.704], [4.985, 9.969, 13.72], [9.847, 2.26, 13.106], [0.405, 2.524, 17.01], [6.13, 0.445, 14.993], [0.873, 8.632, 14.074], [2.792, 4.103, 15.177], [3.914, 8.582, 12.496]]}, "run_times": ["melt and quench of 2 cells with the learned potential PET-MAD, 64 runs (163 atoms): 2,132 to 4,833 s each on 4 vCPUs (AMD EPYC, Intel Xeon).", "r²SCAN relaxation, 127 runs (163 atoms): 269 to 2,180 s each on 16 vCPUs (AMD EPYC, Intel Xeon).", "HSE06 single point, 4 runs (163 atoms): 701 to 1,604 s each on 16 vCPUs (AMD EPYC, Intel Xeon)."]}